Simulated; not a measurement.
{"formula": "Tl2PrPmSe4", "space_group": "P2/m", "property": "refractive index and optical absorption", "method": {"name": "r²SCAN+rVV10 by independent particles, moved to HSE06's gap, without excitons, local fields, phonons or spin–orbit coupling", "program": "our DFT code", "known_error": "We have no test with 4f electrons held in the core, and in our tests on 54 other crystals with direct gaps over 1.2 eV, it missed the refractive index measured below the gap by 3% on average."}, "notes": ["If p, d or f levels of Tl form a band edge, spin–orbit coupling mixes them, which can brighten a weak or forbidden transition, though not one that parity forbids, and can shrink the spread between polarisations. The 4f electrons of Pr and Pm are held in the core, so every transition from or to them is missing, and the real crystal can absorb light below these onsets.", "The onsets share the error of HSE06's gap. In our tests on six semiconductors with 4f electrons in the core, HSE06's gap was narrower than the measured one, mostly an edge of absorption, by 0.35 eV on average and by up to 0.6.", "Coordinates of k are in the reciprocal axes of the conventional cell.", "The remaining notes are on the crystal's structure and ground state.", "Pr and Pm are calculated as trivalent, with their 4f electrons held in the core, so those moments and levels are left out. Their PAW files are pslibrary's, regenerated with an added f projector that was set by agreement with VASP.", "The gap in r²SCAN+rVV10 is typically 20 to 30% too narrow, by our tests.", "The ground state's values with spin–orbit coupling are our DFT code's without it, plus the changes that VASP finds in r²SCAN, since our DFT code can't add it with our PAW files that hold 4f electrons in the core."], "caution": "Some of these results are doubtful; see the notes after them.", "structure": {"cell": {"a": 7.413, "b": 4.279, "c": 8.054, "beta": 107.86}, "sites": [["Tl", "1a", 0, 0, 0], ["Tl", "1e", 0.5, 0.5, 0], ["Pr", "1f", 0, 0.5, 0.5], ["Pm", "1g", 0.5, 0, 0.5], ["Se", "2m", 0.2416, 0, 0.7146], ["Se", "2n", 0.2658, 0.5, 0.2871]], "relaxed_in": "r²SCAN+rVV10", "starting_structure": "a calculated one from the Alexandria database"}, "values": {"refractive_index_at_long_wavelengths": 2.73, "electronic_permittivity": 7.46, "refractive_index_at_589_nm": 3.0, "refractive_index_at_589_nm_by_polarisation": {"along b": 2.99, "along a": 2.99, "perpendicular to the ab plane": 3.04}, "birefringence_at_long_wavelengths": 0.037, "birefringence_at_589_nm": 0.048, "abbe_number": null, "onset_of_direct_absorption_at_1_per_μm_eV": 2.63, "onset_above_band_gap_eV": 1.02, "onset_of_direct_absorption_at_10_per_μm_eV": 3.4, "direct_absorption_at_589_nm_per_μm": 0.0055, "efficiency_of_an_ideal_solar_cell_0.5_μm_thick_by_direct_absorption_percent": 5.7}, "ground_state": {"method": "r²SCAN+rVV10", "program": "our DFT code", "energy_above_hull_meV_per_atom": 1, "magnetic_order_without_4f_moments": "none"}, "notes_on_the_results": {"notes": ["Every transition is moved up by 0.33 eV, which makes the least direct gap 1.76 eV, as in HSE06. The band gap in HSE06 is 1.61 eV, and without phonons nothing is absorbed between the two.", "The transition across r²SCAN+rVV10's least direct gap, at the zone-boundary point k = (0, 0, 0.5), is forbidden or nearly so: its Kane energy 2|p|²/m is under 0.01 eV. The first transition at that point whose mean Kane energy is 1 eV or more lies 1.64 eV higher.", "Direct absorption that is under 1 per μm, but can still matter in a thick piece, begins at the least direct gap of 1.76 eV.", "Some polarisation reaches 1 per μm at 2.58 eV, and at 2.74 eV all of them do, a spread of 0.16 eV. The first polarisation lies nearly perpendicular to the ab plane and the last along b, 90° apart.", "Up to 9 eV, the mean ε₂, smoothed by 0.1 eV, has peaks of 13 at 3.8 eV, 15 at 5.0 eV and 3.3 at 8.2 eV.", "Light of 589 nm lies above the direct gap, so the index there is the real part of a complex one, which we haven't tested and which can change fast with the wavelength. The mean index rises by 0.2893 from 656 to 486 nm, for an Abbe number of 6.9, which doesn't count, since the crystal absorbs at or near those wavelengths.", "Sunlight (AM1.5G) offers 25.2 mA/cm² above the band gap of 1.61 eV, of which a film 500 nm thick on a mirror, with no reflection at its front, absorbs 4.9 by direct transitions. With only the radiative loss of a perfect absorber with that gap, a film's efficiency would be 5.7%."]}, "run_times": {"this_property": ["Our DFT code, HSE06 single point with band energies (8 atoms, 72 k-points, bands at 4 k-points): 3.5 min on 16 vCPUs (Intel Xeon).", "Our DFT code, r²SCAN+rVV10 single point with independent-particle optics (8 atoms, 72 k-points, 36-point k-mesh for the optics, 109 bands, k·p interpolation between the k-points): 3.1 min on 4 vCPUs (Intel Xeon).", "Our DFT code, r²SCAN+rVV10 single point with independent-particle optics (8 atoms, 72 k-points, 1 k-point for the optics, 24 empty bands): 51 s on 4 vCPUs (Intel Xeon).", "Together these used 72 vCPU-minutes."]}}